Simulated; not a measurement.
{"material": "amorphous SiO₂/largely crystalline HfO₂ with an oxide layer of 75% B and 25% P", "family": "dipole layers between amorphous silica and largely crystalline hafnia", "design": {"dopant": "P", "codopant": "B", "share": 75}, "added_cations_1e14_per_cm2": {"B": 5.44, "P": 1.81}, "method": "Learned potentials made this structure. NEP89 quenched the two films, and PET-MAD relaxed them, and then, with every mass set to 25 u, melted the middle of the stack at 5000 K, held it at 3200 K for 4.5 ps, cooled it to 1400 K in 9 ps and then to 100 K, and relaxed it. r²SCAN at 500 eV (PAW, Γ point, dipole correction) then relaxed it for up to 12 steps, towards 0.12 eV/Å. Atoms tagged 0 stayed where the potentials put them, and those tagged 2 moved as one body. The undoped stacks' and crystalline oxides' values were calculated beforehand in the DFT code, with the same PAW files. A threshold shift is the vacuum step of a blank, which is the same stack with a layer of HfO₂, less this stack's. In trials with P alone, no chain of bonds joined the silica to the hafnia in 3 of 16 cells. The shift of such a cell is that of two separate faces with the oxide between them, and not of a bonded gate stack.", "check_against_measurements": "This method missed its check: for six elements, differences between mean shifts were 0.32 V off, where 0.25 was allowed and predicting no change gives 0.44. That supports a large change's direction, and not its size. The other quantities are unchecked. No measured shift was compared for B. No measured shift was compared for P.", "limits": "There is no silicon channel, gate metal or fixed charge, and the layer was put at the interface by hand. The potentials have no explicit long-range electrostatics. PET-MAD's energies favour large dipoles more than r²SCAN's do, so it probably exaggerates differences between layers. The slab's free faces can set its gap. The melt's height is fixed by an assumed volume for each oxide, which the added thickness mostly repeats.", "note": "This is one small glass. Its step scatters from glass to glass by 0.6 to 1.2 V, depending on the layer, so only the mean of many is a prediction. A state's shares are as the DFT code divides it among the atoms, and another division would give other shares.", "zero_of_the_shifts": "The blank only adds HfO₂ to HfO₂, which should shift nothing, yet its vacuum step lies 0.26 ± 0.05 V from that of the stack with no layer, for an unknown cause. So the zero of these shifts is unsure by about that much, and those from the blank were mostly more negative than the measured ones.", "threshold_shift_of_all_cells_V": {"mean": -0.31, "standard_error": 0.099, "cells": 124, "mean_from_the_stack_with_no_layer": -0.061}, "r2SCAN": {"vacuum_step_hafnia_less_silica_eV": -1.457, "slab_gap_eV": 4.293, "highest_filled_state_shares": {"Si": 0.0, "O": 0.95, "Hf": 0.05, "B": 0.0, "P": 0.0}, "lowest_empty_state_shares": {"Si": 0.0, "O": 0.38, "Hf": 0.6, "B": 0.01, "P": 0.0}, "threshold_shift_V": -0.051, "largest_force_left_eV_per_angstrom": 0.589, "dopants": {"B": {"effective_coordination_number": 2.47, "oxygen_bond_angstrom": 1.317, "share_of_its_oxygens_on_Si": 0.13, "share_of_its_oxygens_on_Hf": 0.8}, "P": {"effective_coordination_number": 3.98, "oxygen_bond_angstrom": 1.536, "share_of_its_oxygens_on_Si": 0.0, "share_of_its_oxygens_on_Hf": 1.0}}, "Si_O_Si_bridges": 47, "oxygens_on_one_Si": 2, "O_O_bonds": 0}, "structure_from_the_learned_potentials": {"cell_angstrom": [10.5, 10.5, 29.0], "elements": "Si O O O O O O Si O Si O O Si O Si Si O O O O O O O Si O Si Si Si O Si O O Si O Si O O O Si Si O O O O O O Si Si O O O O O O Si Si O O O O O Si Si O O O O Si O Si O Si O Hf Hf O Hf Hf Hf O O Hf Hf O O Hf Hf O Hf O O O O O O O Hf O Hf Hf O O O Hf O O O O O O Hf O O Hf O O O Hf O O O Hf O O O Hf O Hf O O O O O O O Hf Hf O Hf Hf O O O O O B B P O O P O O O B O O B O O B B O O O O", "tags": "0001010101010001011001101010100111000001011010011110001100101100101111101222212122212212112121222111122122112211111112222221122111212121122121111111111111111111111111", "positions_angstrom": [[4.192, 7.309, 6.178], [10.113, 2.678, 6.855], [5.676, 0.878, 5.057], [4.462, 4.519, 12.052], [7.445, 2.252, 6.562], [4.098, 7.23, 12.053], [2.158, 2.069, 6.333], [5.39, 8.188, 11.686], [2.629, 6.923, 5.951], [1.158, 2.359, 12.262], [1.363, 6.406, 8.279], [2.454, 5.586, 10.686], [7.486, 5.762, 8.513], [6.693, 7.176, 8.4], [5.198, 10.013, 5.876], [8.282, 0.331, 9.73], [8.448, 8.192, 6.312], [7.569, 5.441, 10.074], [8.927, 7.575, 11.158], [10.499, 6.681, 5.911], [5.989, 3.708, 5.189], [3.573, 2.958, 10.246], [0.93, 7.693, 10.371], [3.377, 1.341, 7.129], [8.819, 10.259, 13.627], [1.363, 6.176, 6.651], [9.915, 10.464, 12.464], [5.959, 2.256, 5.939], [5.646, 9.618, 12.4], [1.162, 3.162, 7.015], [6.44, 9.789, 6.897], [8.597, 5.22, 12.324], [1.201, 6.175, 9.846], [9.354, 0.185, 10.952], [8.837, 1.728, 7.159], [5.156, 6.067, 5.819], [8.263, 9.516, 8.715], [6.666, 4.734, 7.559], [5.213, 7.354, 9.017], [10.189, 5.053, 11.983], [4.788, 8.552, 5.272], [5.008, 1.781, 11.994], [4.807, 6.005, 9.819], [4.737, 2.256, 7.039], [6.859, 0.56, 10.504], [1.644, 3.34, 8.57], [6.424, 5.077, 5.965], [6.131, 0.635, 11.963], [2.833, 10.166, 12.0], [2.667, 2.689, 12.753], [0.267, 3.688, 12.563], [8.926, 6.031, 7.829], [8.643, 1.626, 8.767], [3.774, 10.405, 6.545], [3.967, 2.972, 11.809], [7.875, 6.348, 11.392], [4.245, 7.67, 7.776], [7.83, 5.786, 5.464], [5.265, 8.544, 10.104], [1.404, 4.589, 6.328], [0.315, 6.444, 12.588], [10.468, 7.742, 11.657], [8.938, 6.659, 6.319], [8.978, 0.225, 6.547], [0.38, 1.153, 12.987], [2.813, 1.052, 8.626], [10.484, 5.194, 10.365], [2.299, 2.265, 9.567], [1.193, 1.948, 10.692], [3.961, 5.822, 11.201], [6.59, 7.109, 11.988], [8.029, 9.513, 7.105], [0.954, 9.352, 20.21], [9.592, 1.437, 23.517], [4.345, 9.27, 22.416], [0.846, 7.831, 23.94], [6.094, 1.435, 23.517], [3.677, 7.985, 18.926], [9.592, 6.686, 23.516], [6.154, 10.021, 18.042], [2.594, 8.153, 22.123], [7.842, 9.273, 22.419], [2.594, 6.683, 23.513], [4.119, 9.397, 20.247], [0.84, 5.39, 23.882], [0.844, 4.019, 22.414], [9.6, 3.059, 19.857], [7.838, 5.393, 23.889], [3.002, 9.221, 16.079], [9.009, 5.536, 16.807], [7.845, 2.585, 23.943], [0.486, 1.403, 19.847], [6.094, 2.905, 22.128], [7.73, 6.891, 18.982], [7.845, 7.834, 23.943], [4.343, 7.831, 23.942], [7.842, 4.023, 22.417], [4.336, 6.455, 19.95], [7.941, 2.087, 17.0], [6.423, 0.55, 19.812], [7.784, 9.55, 20.268], [2.594, 2.903, 22.122], [4.342, 2.582, 23.941], [2.536, 5.231, 16.325], [7.839, 0.144, 23.892], [9.582, 0.184, 21.932], [10.189, 7.82, 15.759], [6.476, 2.038, 18.33], [0.846, 2.581, 23.941], [2.589, 0.179, 21.931], [2.541, 5.193, 19.858], [3.247, 4.628, 18.074], [4.086, 3.94, 20.335], [4.665, 3.061, 18.545], [7.326, 8.413, 16.475], [4.996, 9.296, 15.957], [2.692, 9.715, 18.106], [0.844, 9.269, 22.415], [9.592, 8.158, 22.128], [6.089, 0.182, 21.931], [0.84, 0.14, 23.884], [4.344, 4.02, 22.414], [2.59, 5.429, 21.93], [1.718, 7.196, 19.43], [7.066, 1.21, 13.146], [6.094, 6.683, 23.516], [6.088, 5.432, 21.93], [6.435, 5.679, 19.789], [10.154, 8.327, 18.651], [6.708, 3.612, 15.888], [4.344, 0.14, 23.887], [9.451, 3.426, 17.783], [6.095, 8.156, 22.128], [4.445, 1.364, 19.765], [9.581, 5.433, 21.93], [8.788, 7.376, 17.428], [9.535, 10.44, 19.653], [9.593, 2.907, 22.128], [2.594, 1.434, 23.514], [2.581, 0.513, 19.701], [4.343, 5.389, 23.886], [0.743, 5.055, 17.414], [7.936, 4.238, 20.292], [0.836, 4.141, 20.267], [2.441, 0.712, 15.877], [7.916, 0.69, 14.065], [0.446, 6.951, 15.258], [5.994, 8.871, 17.071], [8.961, 0.595, 17.871], [4.538, 4.903, 15.592], [2.791, 2.021, 16.58], [5.359, 7.699, 17.829], [2.125, 3.22, 15.901], [1.284, 6.07, 14.912], [9.955, 4.692, 17.296], [0.227, 9.07, 12.494], [5.911, 4.585, 18.344], [0.78, 8.204, 19.413], [8.242, 1.563, 20.147], [2.864, 7.347, 16.841], [2.617, 9.543, 13.033], [5.623, 4.242, 15.755], [2.498, 8.922, 14.176], [7.894, 1.11, 15.341], [4.313, 2.257, 16.632], [2.449, 1.957, 18.118]]}, "structure_after_r2SCAN": {"cell_angstrom": [10.5, 10.5, 29.0], "elements": "Si O O O O O O Si O Si O O Si O Si Si O O O O O O O Si O Si Si Si O Si O O Si O Si O O O Si Si O O O O O O Si Si O O O O O O Si Si O O O O O Si Si O O O O Si O Si O Si O Hf Hf O Hf Hf Hf O O Hf Hf O O Hf Hf O Hf O O O O O O O Hf O Hf Hf O O O Hf O O O O O O Hf O O Hf O O O Hf O O O Hf O O O Hf O Hf O O O O O O O Hf Hf O Hf Hf O O O O O B B P O O P O O O B O O B O O B B O O O O", "tags": "0001010101010001011001101010100111000001011010011110001100101100101111101222212122212212112121222111122122112211111112222221122111212121122121111111111111111111111111", "positions_angstrom": [[4.192, 7.309, 6.178], [10.113, 2.678, 6.855], [5.676, 0.878, 5.057], [4.519, 4.49, 12.037], [7.445, 2.252, 6.562], [4.156, 7.183, 12.047], [2.158, 2.069, 6.333], [5.433, 8.16, 11.68], [2.629, 6.923, 5.951], [1.215, 2.341, 12.27], [1.363, 6.406, 8.279], [2.506, 5.52, 10.662], [7.486, 5.762, 8.513], [6.693, 7.176, 8.4], [5.198, 10.013, 5.876], [8.378, 0.312, 9.747], [8.448, 8.192, 6.312], [7.624, 5.457, 10.076], [9.035, 7.549, 11.233], [10.499, 6.681, 5.911], [5.989, 3.708, 5.189], [3.63, 2.911, 10.238], [1.024, 7.633, 10.44], [3.377, 1.341, 7.129], [8.795, 10.207, 13.359], [1.363, 6.176, 6.651], [10.043, 10.414, 12.376], [5.959, 2.256, 5.939], [5.644, 9.582, 12.426], [1.162, 3.162, 7.015], [6.44, 9.789, 6.897], [8.644, 5.202, 12.343], [1.244, 6.136, 9.852], [9.589, 0.11, 10.824], [8.837, 1.728, 7.159], [5.156, 6.067, 5.819], [8.263, 9.516, 8.715], [6.666, 4.734, 7.559], [5.213, 7.354, 9.017], [10.24, 5.022, 12.034], [4.788, 8.552, 5.272], [5.122, 1.787, 11.998], [4.84, 5.99, 9.806], [4.737, 2.256, 7.039], [7.064, 0.535, 10.7], [1.644, 3.34, 8.57], [6.424, 5.077, 5.965], [6.203, 0.602, 12.085], [2.887, 10.264, 12.029], [2.729, 2.668, 12.735], [0.312, 3.655, 12.613], [8.926, 6.031, 7.829], [8.643, 1.626, 8.767], [3.774, 10.405, 6.545], [4.038, 2.939, 11.798], [7.95, 6.343, 11.401], [4.245, 7.67, 7.776], [7.83, 5.786, 5.464], [5.271, 8.54, 10.108], [1.404, 4.589, 6.328], [0.394, 6.388, 12.688], [10.579, 7.694, 11.736], [8.938, 6.659, 6.319], [8.978, 0.225, 6.547], [0.431, 1.126, 12.982], [2.813, 1.052, 8.626], [10.529, 5.176, 10.416], [2.325, 2.274, 9.564], [1.227, 1.976, 10.696], [4.003, 5.783, 11.189], [6.659, 7.117, 11.968], [8.029, 9.513, 7.105], [1.919, 9.304, 20.082], [10.57, 1.391, 23.396], [5.322, 9.224, 22.295], [1.823, 7.785, 23.819], [7.071, 1.389, 23.396], [4.646, 7.939, 18.805], [10.57, 6.64, 23.395], [7.138, 10.073, 17.903], [3.572, 8.108, 22.002], [8.82, 9.227, 22.298], [3.571, 6.637, 23.392], [5.068, 9.366, 20.12], [1.818, 5.344, 23.762], [1.821, 3.974, 22.293], [10.586, 3.04, 19.706], [8.816, 5.347, 23.768], [3.946, 9.214, 15.973], [9.913, 5.487, 16.605], [8.822, 2.539, 23.822], [1.473, 1.366, 19.712], [7.071, 2.86, 22.007], [8.756, 6.846, 18.839], [8.822, 7.788, 23.823], [5.32, 7.785, 23.821], [8.819, 3.977, 22.296], [5.307, 6.431, 19.835], [8.849, 2.072, 16.857], [7.422, 0.545, 19.709], [8.763, 9.524, 20.138], [3.571, 2.857, 22.001], [5.319, 2.536, 23.821], [3.495, 5.238, 16.185], [8.816, 0.098, 23.771], [10.559, 0.138, 21.811], [11.157, 7.741, 15.589], [7.483, 2.081, 18.26], [1.823, 2.536, 23.82], [3.566, 0.133, 21.81], [3.511, 5.169, 19.739], [4.19, 4.623, 17.943], [5.043, 3.908, 20.214], [5.642, 3.058, 18.442], [8.309, 8.42, 16.372], [5.951, 9.276, 15.851], [3.655, 9.683, 17.977], [1.821, 9.224, 22.294], [10.57, 8.112, 22.007], [7.066, 0.136, 21.811], [1.818, 0.094, 23.764], [5.321, 3.974, 22.294], [3.567, 5.383, 21.809], [2.67, 7.15, 19.3], [6.965, 1.09, 13.431], [7.071, 6.637, 23.395], [7.065, 5.386, 21.809], [7.45, 5.661, 19.667], [11.138, 8.298, 18.483], [7.695, 3.659, 15.764], [5.321, 0.094, 23.766], [10.418, 3.426, 17.647], [7.072, 8.11, 22.007], [5.442, 1.341, 19.666], [10.558, 5.387, 21.81], [9.778, 7.324, 17.26], [10.515, 10.418, 19.512], [10.57, 2.861, 22.007], [3.571, 1.388, 23.394], [3.576, 0.477, 19.585], [5.32, 5.343, 23.765], [1.675, 5.075, 17.205], [8.91, 4.21, 20.168], [1.806, 4.113, 20.145], [3.482, 0.718, 15.769], [8.061, 0.622, 14.063], [1.416, 6.911, 15.018], [6.982, 8.9, 16.957], [9.925, 0.628, 17.742], [5.505, 4.915, 15.465], [3.816, 2.027, 16.468], [6.359, 7.752, 17.762], [3.124, 3.21, 15.8], [2.312, 6.082, 14.666], [10.887, 4.683, 17.121], [0.367, 9.036, 12.538], [6.866, 4.604, 18.228], [1.747, 8.169, 19.269], [9.24, 1.528, 20.048], [3.856, 7.332, 16.734], [2.909, 9.651, 13.081], [6.596, 4.263, 15.626], [3.04, 8.998, 14.195], [8.444, 1.029, 15.29], [5.333, 2.288, 16.511], [3.484, 1.94, 18.008]]}, "run_times": ["melt and quench of 2 cells with the learned potential PET-MAD, 64 runs (166 atoms): 1,981 to 5,864 s each on 4 vCPUs (AMD EPYC, Intel Xeon).", "r²SCAN relaxation, 127 runs (166 atoms): 99 to 917 s each on 16 vCPUs (AMD EPYC, Intel Xeon).", "HSE06 single point, 4 runs (166 atoms): 399 to 1,049 s each on 16 vCPUs (AMD EPYC, Intel Xeon)."]}